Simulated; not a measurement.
{"formula": "Y2AuZn2", "space_group": "C2/m", "property": "orbital make-up of the electronic states", "method": {"name": "r²SCAN, with Löwdin's projections of the states", "program": "our DFT code", "known_error": "In our tests on 61 crystals, our DFT code and VASP agreed within 0.05 eV on a centre and 1 point on a share nine times in ten, but another choice of orbitals often changes a share by 10 to 60% of itself, and typically moves a centre by 0.1 eV, or by 0.3 for an early metal's d and 0.7 for a metal's p."}, "notes": ["Our DFT code projects the states on free atoms' orbitals, made orthogonal by Löwdin's method, and our own script averages over energy, so counts and shares are approximate.", "A shell's centre is the mean energy of the middle 80% of its filled states, over all its element's atoms, and its marks are the means around their 10% and 90% points. Its count includes its share of the bonds, so a formally empty shell has one too.", "In our tests against measurement (in arXiv:1505.05245 and arXiv:2007.11150), r²SCAN put the d states of Zn and Cd 1.6 to 3.2 eV too high.", "Energies are from the Fermi level, and states are counted down to −12 eV, or −17 for Y 4d and Zn 3d. A shell may have gaps between its marks, so its centre is a mean and needn't be a level. Weight in a distant band can pull a mark far out, and the centre too.", "Densities of states are of both spins, and are converged to about 5%, except beside narrow peaks and in dips. Those at the Fermi level are averaged over about 0.1 eV, so beside a steep edge they take in its tail.", "The rest of the states lies in shells that aren't named, such as most elements' outer s, or in no orbital, as between the atoms. Most metals' empty p shells aren't projected on, so their neighbours' counts and shares take in part of that weight.", "The d shell of Y is wide enough to take in part of the neighbours' states, so its weight in the filled states and at the Fermi level can be too high.", "These states are calculated without spin–orbit coupling, which would split Au 5d."], "values": {"filled_shells": {"Y 4d": {"electrons_per_atom": 2.3, "centre_eV": -1.88, "lower_mark_eV": -5.8, "upper_mark_eV": -0.2}, "Au 5d": {"electrons_per_atom": 9.6, "centre_eV": -5.11, "lower_mark_eV": -6.3, "upper_mark_eV": -4.3}, "Zn 3d": {"electrons_per_atom": 9.9, "centre_eV": -7.34, "lower_mark_eV": -7.6, "upper_mark_eV": -6.9}}, "states_at_the_fermi_level_per_eV_per_atom": 0.79, "mean_states_per_eV_per_atom_in_ranges_from_the_fermi_level": {"−1.5 to 0 eV": 0.59, "−0.3 to 0 eV": 0.74, "0 to 0.3 eV": 0.71, "0 to 1.5 eV": 0.7}, "shares_at_the_fermi_level_percent": {"Y 4d": 63, "Au 5d": 2, "Zn 3d": 1, "the rest": 35}, "states_at_the_fermi_level_per_eV_per_atom_of_its_element": {"Y 4d": 1.23, "Au 5d": 0.073, "Zn 3d": 0.012}}, "structure": {"cell": {"a": 10.292, "b": 4.45, "c": 10.539, "beta": 115.43}, "sites": [["Y", "4i", 0.0229, 0, 0.3383], ["Y", "4i", 0.1942, 0, 0.1115], ["Au", "4i", 0.2714, 0, 0.6644], ["Zn", "4i", 0.364, 0, 0.4389], ["Zn", "4i", 0.4816, 0, 0.1104]], "relaxed_in": "r²SCAN", "starting_structure": "a calculated one from the Alexandria database"}, "ground_state": {"method": "r²SCAN", "program": "our DFT code", "energy_above_hull_meV_per_atom": 83, "magnetic_order": "none"}, "notes_on_the_results": {"notes": ["Within 1.5 eV of the Fermi level the density of states, per eV and atom and averaged over about 0.1 eV, is highest (0.90) at +0.70 eV. Within 1.5 eV of the Fermi level it is lowest (0.31) at the lower end of that range."]}, "run_times": {"this_property": ["Our DFT code, r²SCAN single point with density of states (10 atoms, 9×9×9 k-mesh, 17×17×17 k-mesh for the density of states): 77 s on 16 vCPUs (AMD EPYC)."]}}